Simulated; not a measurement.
{"formula": "Mn6OF11", "space_group": "C2", "property": "magnetic ground state among collinear orders", "method": {"name": "r²SCAN+U (U = 1.7 eV on Mn)", "program": "dft", "known_error": "On oxides and halides with a U in our tests, it told rightly whether a magnet has a net moment or is an antiferromagnet in 158 of 184, missed measured ordered moments by 0.3 μB on average, and gave an order to 10 of 11 that really have none. Its competing phases and elements may have used one too. Put on one zero, their energies agreed within 0.13 meV per atom in nine of ten, but about one magnetic run in fifty ended in another state."}, "notes": ["The moments are spins alone, and a site's is that within a sphere whose radius is about 0.4 of its atom's shortest bond.", "A label such as Mn1 counts that element's sites, in the structure's order.", "In our tests on five chlorides and bromides, the gap in r²SCAN with a U was up to 1.5 eV too narrow. We have tested no fluoride, whose gap may be several eV too narrow."], "caution": "Some of these results are doubtful; see the notes after them.", "structure": {"cell": {"a": 9.533, "b": 6.738, "c": 7.644, "beta": 110.8}, "sites": [["Mn", "2a", 0, 0, 0], ["Mn", "2b", 0, 0.0251, 0.5], ["Mn", "4c", 0.1572, 0.536, 0.1573], ["Mn", "4c", 0.1682, 0.5298, 0.6674], ["O", "2a", 0, 0.7265, 0], ["F", "2a", 0, 0.3025, 0], ["F", "4c", 0.064, 0.5276, 0.3694], ["F", "4c", 0.0958, 0.0207, 0.2896], ["F", "4c", 0.1675, 0.2225, 0.6632], ["F", "4c", 0.1758, 0.8369, 0.6694], ["F", "4c", 0.226, 0.0179, 0.0326]], "relaxed_in": "r²SCAN+U (U = 1.7 eV on Mn)", "starting_structure": "a calculated one from the Alexandria database"}, "values": {"magnetic_order": "ferrimagnetic", "kind_of_order_is_decided_in_this_method": true, "net_moment_μB_per_formula_unit": 9.0, "magnetisation_T": 0.46, "site_moments_μB": {"Mn1": 3.56, "Mn2": 4.26, "Mn3": 4.08, "Mn4": -4.22, "O": -0.05, "F1": 0.05}, "list_of_orders": [{"order": "the ground state's order (spins opposed in none of the Mn3–Mn3 pairs at 3.11 Å, all of the Mn1–Mn4 pairs at 3.29 Å, none of the Mn2–Mn3 pairs at 3.39 Å, all of the Mn3–Mn4 pairs at 3.82 Å, none of the Mn1–Mn2 pairs at 3.83 Å and all of the Mn3–Mn4 pairs at 3.86 Å)", "energy_meV_per_magnetic_atom": -7.0}, {"order": "spins opposed in none of the Mn3–Mn3 pairs at 3.11 Å, none of the Mn1–Mn4 pairs at 3.29 Å, all of the Mn2–Mn3 pairs at 3.39 Å, none of the Mn3–Mn4 pairs at 3.82 Å, all of the Mn1–Mn2 pairs at 3.83 Å and none of the Mn3–Mn4 pairs at 3.86 Å", "energy_meV_per_magnetic_atom": -4.8}, {"order": "spins opposed in none of the Mn3–Mn3 pairs at 3.11 Å, none of the Mn1–Mn4 pairs at 3.29 Å, all of the Mn2–Mn3 pairs at 3.39 Å, none of the Mn3–Mn4 pairs at 3.82 Å, none of the Mn1–Mn2 pairs at 3.83 Å and all of the Mn3–Mn4 pairs at 3.86 Å", "energy_meV_per_magnetic_atom": -4.5}, {"order": "parallel spins", "energy_meV_per_magnetic_atom": 0}, {"order": "spins opposed in all of the Mn3–Mn3 pairs at 3.11 Å, none of the Mn1–Mn4 pairs at 3.29 Å, half of the Mn2–Mn3 pairs at 3.39 Å, half of the Mn3–Mn4 pairs at 3.82 Å, all of the Mn1–Mn2 pairs at 3.83 Å and half of the Mn3–Mn4 pairs at 3.86 Å", "energy_meV_per_magnetic_atom": 6.9}]}, "ground_state": {"method": "r²SCAN+U", "program": "dft", "energy_above_hull_meV_per_atom": 27}, "notes_on_the_results": {"notes": ["By their coarse meshes of k-points, the list's energies can be several meV off.", "Another structure of this formula, one from the Materials Project in space group P-1, lies 16 meV per atom below the crystal.", "Spins are parallel out to 3.11 Å, and opposed in all of the Mn1–Mn4 pairs at 3.29 Å and in none of the Mn4–Mn4 pairs at 3.32 Å.", "This is the lowest state found from 28 collinear starts. The list's distances and energies, per Mn, are from rougher runs with fewer k-points, on the structure relaxed from parallel spins. With the full k-points, and relaxed only where that promised a gain, this state lies 7.0 meV per Mn below parallel spins. Relaxing this order promised next to no gain, so its structure is the one to which the parallel start relaxed. The list leaves out further states, from −3.8 up.", "The electrons with a U may settle in several states, and this is the lowest that a search found in this cell."]}}